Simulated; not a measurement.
{"compound": "Mn(C5H5)(CO)3", "formula": "C8H5MnO3", "g_per_mol": 204.1, "ligands_with_charges_guessed_from_their_bond_lengths": {"C5H5": "c1cc[cH-]c1, bound by 5 C", "CO": "[C-]#[O+], bound by 1 C"}, "crystal": "The start is a measured structure (at 100 K, Louis J. Farrugia et al., 2009, doi:10.1021/ja808303j; COD 4103816). As it's used here, it's in P2_1/c and is made of molecules, with 4 C8H5MnO3 in a primitive cell.", "method": "Plane-wave PAW DFT in VASP 6.6.1, at 520 eV, without spin–orbit coupling. rev-vdW-DF2 relaxed the crystal, with its cell and in its starting symmetry unless a mode at Γ proved clearly unstable, and the free molecule. r²SCAN-D4, r²SCAN+rVV10 and, in all but the dearest crystals, PBE0-D4 are single points on those structures. The compound is taken to stay this crystal and to evaporate whole: melting, other crystal forms, the loss of a ligand and decomposition weren't calculated, so a value doesn't show that it can be sublimed. Each molecule is in a cube that keeps it over 9 Å from its images, with a dipole correction. The crystal's k-mesh is 3×2×2 for its energies, in a primitive cell of 6.9×10.7×11.5 Å. PBE0's exact exchange is cut off at 7 Å in both phases. No larger or smaller molecule was tried in the vapour. Every method shares rev-vdW-DF2's harmonic vibrations. The crystal has no thermal expansion or disorder, which overstates the entropy of sublimation and the pressure. The gas is ideal, with one conformer and any mirror image. Above its melting point the real pressure is the liquid's, which is lower. The vibrations come from finite differences, of 0.007 Å in the gas and 0.015 Å in the crystal, in a cell of 136 atoms at one k-point, with Phonopy and no dipole–dipole correction. Imaginary modes count as real, and none as under 8 cm⁻¹. By our own approximation, each group that can turn has a weak further spring, so that its entropy tends to a free rotor's and doesn't grow without limit.", "known_errors": ["In a check against measurements, rev-vdW-DF2 met our marks for enthalpies and temperatures, but missed our mark for changes between like compounds. They're mostly halides, carbonyls, cyclopentadienyls and β-diketonates, with no amide or alkoxide. Some vibrations, single points and gases' shapes were redone after its first scores.", "On 69 measured crystals the enthalpy's mean error was 13% in rev-vdW-DF2, 13% in r²SCAN-D4, 19% in r²SCAN+rVV10 and 11% in PBE0-D4, with biases of +8%, +3%, +17% and +3%. Part of that is the measurements', as two of one compound differ by 13% on average, in the 39 that have several. In rev-vdW-DF2 the change between 92 like pairs was off by 14 kJ/mol (81% of its mean size), with the right sign in 40 of the 53 changes of 10 kJ/mol or more.", "On 29, the kelvins at which a measured pressure is reached were off by 8%, 12%, 8% and 12%, in that order of methods, and the pressures by a mean 1.0, 1.6, 1.0 and 1.7 powers of ten. For the 16 metal-organics, hypothetical packings included, log10 of the calculated pressure over the measured one averaged +1.2, +1.9, +0.1 and +2.4, and 9 M(acac)3's entropies of sublimation were 12 to 20% too high, which r²SCAN+rVV10's high enthalpies offset.", "Hypothetical packings were off by 24% in 25 enthalpies and 15% in 6 temperatures, in rev-vdW-DF2. The worst temperature, ZrBr4's, was off by -44%.", "A second DFT program, our DFT code, repeated 44 early crystals' static energies on the same structures. It differed by a mean 1.5% in r²SCAN+rVV10, but was always lower in rev-vdW-DF2: by 4 to 7% for compounds with carbon, and by up to 18% for halides.", "In small crystals, 680 eV (six tested) or finer grids (five) moved the static energies by 0.6% at most. Another 3 Å on the least vacuum and the mesh's least repeat (eleven) moved them by up to 0.3%, or 2% in SbI3. A larger cell for the vibrations moved six crystals' entropies by up to 1.6%, and their lowest optical modes by up to 7%, but in 39 whose first cell had forces of over 0.04 eV/Å it moved the entropy by up to 6%, and in 17 of those a low mode by 10 to 58%. ", "For a random 30 early molecules of over 35 atoms, a longer search of the gas's shapes, from another seed, gained at most 0.6 kJ/mol (0.3% of the static energy). "], "spin": {"net_unpaired_electrons": "0", "about": "No other spin of the crystal's own molecule was calculated."}, "sublimation": [{"change": "Mn(C5H5)(CO)3, crystal → Mn(C5H5)(CO)3, gas", "static_energy_kJ_per_mol": {"rev-vdW-DF2": 83.2, "r²SCAN-D4": 79.4, "r²SCAN+rVV10": 90.1, "PBE0-D4": 75.4, "range": "14.7 kJ/mol, 18% of their mean size"}, "enthalpy_at_298_K_kJ_per_mol": {"rev-vdW-DF2": 76.7, "r²SCAN-D4": 72.8, "r²SCAN+rVV10": 83.6, "PBE0-D4": 68.8, "range": "14.8 kJ/mol, 20% of their mean size"}, "entropy_at_298_K_and_1_bar_J_per_mol_K": 190, "zero_point_change_kJ_per_mol": -3.5}], "vapour_pressure_over_the_crystal": {"°C": [0, 25, 50, 100], "log10_Pa": {"r²SCAN-D4": [1.0, 2.2, 3.2, 4.7], "r²SCAN+rVV10": [-1.0, 1.4, 3.2], "PBE0-D4": [1.8, 2.9, 3.8, 5.3]}, "K_at_which_it_is_133_Pa_(1_Torr)": {"rev-vdW-DF2": 313, "r²SCAN-D4": 297, "r²SCAN+rVV10": 341, "PBE0-D4": 281, "range": "60 K, 19% of their mean size"}}, "parts_of_the_first_static_energy_kJ_per_mol": {"parting_the_rigid_molecules_in_rev-vdW-DF2": 83.7, "their_relaxing_in_the_gas_in_rev-vdW-DF2": -0.5, "the_D4_term_of_r²SCAN-D4": 41.9, "the_D4_term_of_PBE0-D4": 73.1}, "in_rev-vdW-DF2": {"mean_bonds_Å": {"measured": {"Mn–C": 2.018}, "relaxed_crystal": {"Mn–C": 2.007}, "gas": {"Mn–C": 2.008}}, "crystal": {"density_g_per_cm3": 1.756, "short_contacts_between_molecules_Å": {"O···H": 2.35, "C···H": 2.79, "O···C": 3.19, "Mn···C": 4.2}, "lowest_optical_modes_at_Γ_cm-1": "22 27 32 41 43 44 46 49 55 61 63 64", "space_group": "P2_1/c", "hall_symbol": "-P 2ybc", "cell_Å_and_degrees": [10.681, 6.916, 11.948, 90.0, 118.984, 90.0], "fractional_sites": "Mn 0.2638 0.5061 0.7920; O 0.3780 0.8148 0.9864; O 0.1394 0.7858 0.5802; O 0.5289 0.4701 0.7750; C 0.3340 0.6924 0.9091; C 0.1907 0.6754 0.6651; C 0.4239 0.4868 0.7819; C 0.1234 0.4025 0.8599; C 0.0573 0.3759 0.7250; C 0.2534 0.2918 0.9176; C 0.1462 0.2501 0.6984; C 0.2669 0.1985 0.8178; H 0.0834 0.4925 0.9101; H 0.9571 0.4412 0.6543; H 0.3288 0.2818 0.0195; H 0.1253 0.2021 0.6043; H 0.3554 0.1069 0.8303"}, "gas": {"Mn(C5H5)(CO)3": {"search": "The learned potential OrbMol-v2 relaxed 24 shaken starts, with any groups turned, and no other isomer tried. DFT relaxed the shape that it has in the crystal's start, and the potential's lowest. They ended within 0.3 kJ/mol. One ring was then turned halfway to its next atom and it was relaxed again, which gained under 0.3 kJ/mol, if anything.", "ligand_atoms_at_bonding_distance": "Mn has 8 C", "dipole_D": 4.35, "symmetry_within_0.3_Å": {"symmetry_number": 1}, "structure_Å": "Mn -0.002 0.001 0.010; O -2.133 1.776 1.005; O 1.982 1.031 1.930; O -0.773 -2.206 1.803; C -1.284 1.067 0.631; C 1.183 0.623 1.183; C -0.470 -1.320 1.107; C 0.074 0.954 -1.911; C 1.355 0.423 -1.594; C -0.855 -0.138 -1.954; C 1.233 -0.992 -1.440; C -0.138 -1.332 -1.663; H -0.161 2.001 -2.083; H 2.270 0.999 -1.477; H -1.918 -0.065 -2.164; H 2.034 -1.684 -1.194; H -0.563 -2.331 -1.607"}}}, "doubts": ["Some of these results are doubtful; see the notes after them."], "notes_on_the_results": {"doubts": ["Free Mn(C5H5)(CO)3 has 1 mode under 15 cm⁻¹ in size. Unless it's only a group's turning, such a mode swings too far in the harmonic model, and each may overstate the pressure two to four times."]}, "run_times": ["r²SCAN single point on a molecule, to choose its spin, in VASP (17 atoms): 65 s on 16 vCPUs (AMD EPYC).", "rev-vdW-DF2 relaxation of a crystal and its cell in VASP (68 atoms): 2,138 s on 16 vCPUs (AMD EPYC).", "rev-vdW-DF2 force constants of a crystal by finite differences in VASP, 2 runs (136 atoms): 4,384 to 4,534 s each on 16 vCPUs (AMD EPYC).", "phonons and free energies from the force constants, in Phonopy (68 atoms): 6 s on 4 vCPUs (Intel Xeon).", "single points on a crystal, up to r²SCAN+rVV10, in VASP (68 atoms): 460 s on 16 vCPUs (AMD EPYC).", "single points on a crystal, up to PBE0, in VASP (68 atoms): 5,500 s on 32 vCPUs (Intel Xeon).", "rev-vdW-DF2 single point on a molecule in its crystal's shape, in VASP (17 atoms): 135 s on 16 vCPUs (AMD EPYC).", "a search of a molecule's shapes, with the learned potential OrbMol-v2 (17 atoms): 48 s on 8 vCPUs (AMD EPYC).", "rev-vdW-DF2 relaxation of a molecule in VASP, 3 runs (17 atoms): 619 to 1,133 s each on 16 vCPUs (AMD EPYC).", "rev-vdW-DF2 force constants of a molecule by finite differences in VASP (17 atoms): 2,383 s on 16 vCPUs (Intel Xeon).", "single points on a molecule, up to r²SCAN+rVV10, in VASP (17 atoms): 284 s on 16 vCPUs (AMD EPYC).", "single points on a molecule, up to PBE0, in VASP (17 atoms): 147 s on 16 vCPUs (AMD EPYC)."]}